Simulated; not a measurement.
{"material": "amorphous Ta₆₇Ge₂₄Ba₉ oxide", "family": "optical oxide films and glasses", "design": {"base": "Ta", "second": "Ge", "second_percent": 24, "third": "Ba", "third_percent": 9, "fourth": null, "fourth_percent": 0}, "nominal_atomic_percent": {"Ba": 2.77, "Ge": 7.4, "O": 69.18, "Ta": 20.65}, "method": "One cell of this glass, which learned potentials quenched from the melt and DFT then relaxed. One cell's values scatter about the glass's. Springs kept the hot anions from pairing. So fast a quench leaves more disorder than a real glass has, and the composition may really crystallise or unmix. VASP then calculated the cells in r²SCAN+rVV10 at one k-point, without spin. A cell counts as relaxed if no force is over 0.15 eV/Å. A learned potential proposes how the ions follow a strain or a field, and directions in which it slides are pinned. That can leave one cell's modulus a fifth too high. The moduli are Voigt's averages, an upper bound. Neighbours are counted within 1.32 times the cation's usual distance to its three nearest anions, and their means are over the cations. The mean bond length averages each kind of bond's median. The formation energy is from the elements' crystals and molecules, whose runs had their own cutoff and k-meshes, with no correction. The electrons' responses are plain r²SCAN's. The spectrum is of independent electrons on a finer mesh, with the empty bands raised by HSE06's shift. Tauc's line is fitted where α is 30,000 to 200,000 per cm, and no gap is given where it ends well below the cells' lowest transitions. The index is at 633 nm, from ε∞ in a finite field, with that spectrum's dispersion.", "check_against_measurements": {"summary": "Against measurements on dense films and bulk glasses of oxides and oxynitrides, this method's mean error, and its root-mean-square error in a change, were: density 1% low and 5% (45 cases); Young's modulus 18% low and 21% (29 cases); index 1% high and 3% (34 cases); dielectric constant κ 3% low and 37% (76 cases); Tauc gap 13% low and 23% (31 cases, and 1 with no value). Over amorphous materials of all sorts, they were 1% high and 2% for 50 bond lengths, and 1% high and 13% for 53 coordination numbers. No formation energy or thermal conductivity was compared.", "properties": {"density": {"bar": "met", "least_change_taken_as_resolved": "12%"}, "Young's modulus": {"bar": "missed, with an error in a change of 21% (23% among films), against a bar of 11% and 64% for predicting no change", "least_change_taken_as_resolved": "26%"}, "refractive index": {"bar": "missed, with an error in a change of 4.1% among films, against a bar of 3.5% and 19% for predicting no change", "least_change_taken_as_resolved": "7%"}, "dielectric constant κ": {"bar": "missed, with an error in a change of 37% (45% among films), against a bar of 15% and 90% for predicting no change", "least_change_taken_as_resolved": "57%"}, "Tauc gap": {"bar": "missed, with an error in a change of 23%, against a bar of 9% and 39% for predicting no change", "least_change_taken_as_resolved": "26%"}, "mean bond length": {"bar": "missed, with an error in a change of 2.7% among films, against a bar of 2% and 22% for predicting no change", "least_change_taken_as_resolved": "4%"}, "mean coordination number": {"bar": "missed, with an error in a change of 13% (15% among films), against a bar of 10% and 69% for predicting no change", "least_change_taken_as_resolved": "17%"}}}, "atoms_in_the_cell": {"Ba": 3, "Ge": 7, "O": 67, "Ta": 20}, "density_g_per_cm3": 6.59, "youngs_modulus_gpa": 79.806, "mean_coordination": 5.6, "mean_bond_length_angstrom": 2.046, "formation_energy_ev_per_atom": -2.799, "static_dielectric_constant": 16.036, "refractive_index": 1.989, "tauc_gap_ev": 4.85, "bulk_modulus_gpa": 53.819, "shear_modulus_gpa": 31.849, "electronic_dielectric_constant": 3.81, "hse06_gap_between_levels_at_gamma_ev": 4.443, "failures": [], "structure_from_the_learned_potential": {"cubic_cell_side_angstrom": 11.416, "positions_angstrom": {"Ba": [[6.143, 2.805, 2.841], [2.926, 8.637, 10.082], [7.208, 6.659, 9.126]], "Ge": [[5.084, 0.652, 0.145], [8.969, 8.572, 0.369], [2.054, 4.532, 4.272], [4.899, 5.17, 5.107], [10.232, 2.057, 10.933], [9.113, 2.395, 5.487], [4.505, 6.288, 0.942]], "O": [[0.561, 6.941, 10.891], [1.095, 0.935, 2.295], [1.227, 7.228, 8.194], [4.706, 4.516, 1.104], [1.865, 4.573, 0.441], [0.014, 10.668, 4.03], [0.691, 0.263, 9.214], [5.817, 2.322, 11.271], [4.22, 6.64, 5.725], [9.86, 0.362, 10.872], [5.526, 9.955, 7.62], [3.64, 0.858, 3.077], [1.78, 8.02, 5.402], [11.093, 5.339, 8.358], [2.929, 7.042, 1.021], [9.987, 2.69, 9.305], [5.742, 10.821, 3.721], [10.497, 8.653, 5.032], [3.134, 5.011, 7.739], [11.294, 10.975, 6.618], [4.271, 9.259, 5.195], [9.84, 3.527, 6.599], [9.115, 8.149, 10.088], [1.517, 5.414, 2.923], [8.61, 6.715, 4.503], [9.59, 7.323, 7.582], [5.701, 6.987, 1.975], [1.551, 5.358, 5.711], [5.762, 4.429, 8.865], [1.509, 10.478, 0.243], [2.14, 0.351, 5.346], [10.491, 1.485, 4.577], [0.637, 7.82, 2.53], [0.695, 2.197, 7.026], [5.593, 1.919, 8.101], [11.409, 9.08, 9.486], [3.236, 1.473, 0.411], [0.476, 2.097, 0.056], [3.764, 3.434, 9.965], [6.279, 5.548, 4.167], [8.586, 7.086, 1.265], [3.144, 1.767, 7.853], [4.741, 0.518, 5.991], [8.474, 9.725, 6.066], [4.968, 6.266, 10.662], [4.897, 0.023, 9.902], [2.41, 9.982, 3.206], [8.676, 10.993, 3.55], [6.372, 0.414, 1.406], [6.891, 7.635, 6.544], [4.181, 10.561, 0.843], [7.713, 9.678, 0.816], [1.401, 2.941, 4.245], [10.769, 5.422, 1.341], [7.269, 8.601, 3.23], [1.226, 3.344, 9.327], [7.289, 4.789, 11.059], [3.784, 4.379, 3.997], [9.305, 3.111, 0.542], [8.826, 0.817, 6.239], [9.635, 5.759, 10.335], [7.919, 2.894, 4.444], [5.102, 3.889, 6.263], [7.946, 4.974, 2.206], [3.895, 7.753, 7.842], [2.887, 10.719, 7.874], [10.47, 9.428, 0.642]], "Ta": [[4.606, 0.303, 8.011], [2.418, 6.586, 6.935], [9.055, 5.016, 0.604], [1.351, 0.455, 7.475], [4.05, 11.072, 4.543], [11.307, 10.492, 10.676], [1.07, 6.249, 1.304], [2.643, 11.273, 1.673], [11.114, 3.51, 8.064], [2.079, 3.01, 10.942], [9.804, 10.884, 5.302], [5.55, 4.116, 10.778], [0.892, 1.154, 4.111], [7.344, 6.651, 2.979], [8.906, 7.89, 5.946], [10.821, 7.059, 9.35], [7.217, 10.395, 2.563], [5.151, 8.437, 6.602], [0.866, 8.862, 4.05], [4.341, 3.424, 7.973]]}}, "structure_relaxed_by_dft": {"cubic_cell_side_angstrom": 11.224, "positions_angstrom": {"Ba": [[5.895, 2.706, 2.812], [2.991, 8.599, 9.904], [7.119, 6.512, 8.9]], "Ge": [[5.048, 0.599, 0.152], [8.837, 8.394, 0.391], [1.932, 4.492, 4.219], [4.787, 5.015, 5.064], [9.995, 2.005, 10.616], [8.812, 2.395, 5.465], [4.503, 6.359, 0.988]], "O": [[0.571, 6.907, 10.757], [1.069, 0.919, 2.262], [1.283, 7.221, 8.137], [4.662, 4.582, 1.216], [1.846, 4.473, 0.481], [11.194, 10.542, 3.975], [0.755, 0.333, 9.068], [5.71, 2.301, 11.175], [4.015, 6.517, 5.504], [9.545, 0.331, 10.473], [5.53, 9.733, 7.478], [3.683, 0.856, 2.958], [1.655, 7.846, 5.35], [11.008, 5.332, 8.129], [2.914, 7.088, 0.958], [9.795, 2.715, 9.027], [5.58, 10.353, 3.632], [10.242, 8.502, 4.872], [3.084, 4.856, 7.499], [11.128, 10.778, 6.528], [3.968, 9.12, 5.204], [9.604, 3.599, 6.446], [8.971, 7.98, 9.923], [1.92, 5.617, 2.942], [8.519, 6.315, 4.486], [9.404, 7.212, 7.419], [5.731, 7.124, 1.928], [1.298, 5.213, 5.681], [5.701, 4.398, 8.79], [1.482, 10.271, 0.224], [2.125, 0.477, 5.205], [10.15, 1.494, 4.51], [0.51, 7.73, 2.446], [0.722, 2.199, 6.725], [5.624, 1.881, 7.992], [11.157, 8.995, 9.255], [3.174, 1.411, 0.359], [0.423, 1.941, 11.217], [3.718, 3.409, 9.829], [6.007, 5.412, 3.935], [8.564, 6.894, 1.3], [3.164, 1.734, 7.716], [4.78, 0.545, 5.827], [8.253, 9.547, 6.01], [4.927, 6.234, 10.5], [4.887, 11.182, 9.726], [2.355, 9.807, 3.154], [8.495, 10.876, 3.543], [6.311, 0.362, 1.424], [6.724, 7.381, 6.306], [4.136, 10.31, 0.808], [7.467, 9.367, 0.808], [1.035, 3.073, 3.881], [10.703, 5.233, 1.452], [7.459, 8.382, 3.382], [1.207, 3.283, 9.127], [7.223, 4.743, 10.906], [3.607, 3.949, 4.287], [9.138, 2.975, 0.536], [8.63, 0.828, 6.292], [9.595, 5.611, 10.178], [7.552, 2.852, 4.489], [5.322, 3.923, 6.281], [7.851, 4.766, 2.211], [3.879, 7.515, 7.727], [2.897, 10.504, 7.667], [10.263, 9.36, 0.677]], "Ta": [[4.65, 0.285, 7.83], [2.299, 6.474, 6.778], [8.989, 4.883, 0.639], [1.394, 0.467, 7.321], [3.941, 10.894, 4.454], [11.076, 10.373, 10.457], [1.118, 6.19, 1.293], [2.587, 11.059, 1.616], [10.972, 3.511, 7.798], [2.03, 2.92, 10.751], [9.56, 10.723, 5.278], [5.46, 4.116, 10.692], [0.758, 1.234, 4.054], [7.299, 6.452, 2.962], [8.689, 7.695, 5.776], [10.674, 6.975, 9.175], [7.111, 10.129, 2.563], [5.025, 8.25, 6.45], [0.784, 8.733, 3.974], [4.341, 3.388, 7.852]]}}, "run_times": ["melt and quench on the learned potential PET-MAD-S 1.6 (with VASP's single points, to correct its pressure), 6 runs (97 to 98 atoms): 8,756 to 29,321 s each on 4 vCPUs (AMD EPYC).", "r²SCAN+rVV10 relaxation in VASP, 6 runs (97 to 98 atoms): 727 to 3,595 s each on 16 vCPUs (AMD EPYC, Intel Xeon).", "r²SCAN response to a field in VASP, 4 runs (97 to 98 atoms): 1,197 to 3,396 s each on 16 vCPUs (AMD EPYC, Intel Xeon).", "r²SCAN+rVV10 force constants in VASP, 4 runs (97 to 98 atoms): 986 to 1,410 s each on 16 vCPUs (AMD EPYC, Intel Xeon).", "r²SCAN+rVV10 elastic constants in VASP, 6 runs (97 to 98 atoms): 1,627 to 2,640 s each on 16 vCPUs (AMD EPYC, Intel Xeon).", "HSE06 levels in VASP, 4 runs (97 to 98 atoms): 309 to 642 s each on 16 vCPUs (AMD EPYC, Intel Xeon).", "r²SCAN optical spectrum in VASP, 4 runs (97 to 98 atoms): 525 to 1,104 s each on 16 vCPUs (AMD EPYC, Intel Xeon)."]}